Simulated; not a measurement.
{"formula": "Yb2Ti2O7", "space_group": "Fd-3m", "property": "relaxed structure and ground state", "method": {"name": "BLYP", "program": "dft", "in_general": "The crystal is relaxed with density functional theory in a plane-wave PAW code, using BLYP, a GGA functional, with spin. DFT starts from a learned potential's guess (PET-MAD or PET-OMat) where that lies near the starting structure, and from the starting structure too where the guess goes far. A few collinear magnetic orders are tried wherever a moment survives, and the relaxation keeps the starting symmetry unless such an order lowers it. All this is at 0 K, for perfectly ordered crystals, without zero-point energy, spin–orbit coupling, a Hubbard U or long-range dispersion forces.", "caveats": ["The ground state's runs didn't search the filling of the open d or f shell, so a state of lower energy, perhaps with a gap, may have been missed."]}, "notes": ["Yb's 4f electrons are in the valence. Functionals often place such levels poorly, and we haven't tested BLYP on them."], "caution": "Some of these results are doubtful; see the notes after them.", "values": {"volume_Å3_per_atom": 12.11, "density_g_per_cm3": 6.9, "formation_energy_eV_per_atom": -3.158, "band_gap_eV": 0.0, "magnetic_order": "ferromagnetic", "net_spin_moment_μB_per_formula_unit": 2.0, "largest_atomic_spin_moment_μB": 0.77}, "structure": {"origin_choice": 2, "cell": {"a": 10.214}, "sites": [["Yb", "16c", 0, 0, 0], ["Ti", "16d", 0.5, 0.5, 0.5], ["O", "8a", 0.125, 0.125, 0.125], ["O", "48f", 0.4207, 0.125, 0.125]], "relaxed_in": "BLYP", "starting_structure": "a measured one from the Crystallography Open Database", "before_relaxation": {"space_group": "Fd-3m", "origin_choice": 2, "cell": {"a": 10.034}, "sites": [["Yb", "16c", 0, 0, 0], ["Ti", "16d", 0.5, 0.5, 0.5], ["O", "8a", 0.125, 0.125, 0.125], ["O", "48f", 0.419, 0.125, 0.125]]}}, "measured": ["Measured at 293 K: a = 10.034 Å (Uno et al., Journal of the Ceramic Society of Japan 126, 341, 2018; COD 1549366). The relaxed volume is 5.5% larger. In the measured cell, the relaxed fractional coordinates put every atom within 0.02 Å of its measured place."], "notes_on_the_results": {"notes": ["Relaxed Yb₂Ti₂O₇: space group Fd-3m, 22 atoms in the primitive cell, 12.11 Å³ per atom, 6.90 g/cm³", "Neighbours: Yb has 8 O (2 at 2.21 and 6 at 2.51 Å, the nearest two 180° apart). Ti has 6 O at 1.98 Å [TiO₆ octahedron, angles 84 to 96°]. O1 has 4 Yb at 2.21 Å. O2 has 2 Ti at 1.98 Å (132° apart) and 2 Yb at 2.51 Å. The shortest Yb–Yb distance is 3.61 Å, Yb–Ti 3.61 Å and Ti–Ti 3.61 Å.", "Formation energy: −3.158 eV per atom, from fcc Yb (space group Fm-3m), hcp Ti (space group P6_3/mmc) and O₂ molecules.", "Magnetism: undecided, since the lowest states are too close to rank with confidence. One has opposed spins and no net moment, and the results here are for another, which is ferromagnetic, with a net moment of 2.00 μB per formula unit (μ₀M = 0.175 T). The moments within atomic spheres, whose radii are about 0.4 of each atom's shortest bond and so grow with it, are Yb 0.77, O1 0.11, O2 0.06 μB.", "This is the lowest state found from 14 collinear starts. On the structure relaxed from parallel spins, rougher runs with fewer k-points give the states these energies in meV per Yb, by the share of Yb–Yb pairs that are opposed: parallel, 0; 1/3 at 3.61 Å and 2/3 at 6.25 Å, +2.4; 2/3 at 3.61 Å and 1/3 at 6.25 Å, +2.8; 2/3 at 3.61 Å and 2/3 at 6.25 Å, +3.2. With the full k-points, and relaxed only where that promised a gain, the best other state lies 2.5 meV per Yb higher. The list leaves out the state without moments, which lies at +170.", "Band gap (BLYP): none, or under 0.05 eV, as the valence and conduction bands touch or nearly do. The density of states at the Fermi level, averaged over about 0.1 eV, is 0.61 per eV per atom. Its spin polarisation is 100%, in favour of the minority spin. It is a half-metal: the majority spin has a gap of 2.71 eV, with the Fermi level 0.21 eV above the gap's lower edge."]}, "run_times": {"this_calculation": ["BLYP single point, 16 runs: from 10 s (22 atoms, 4×4×4 k-mesh, light settings) to 3.3 min (22 atoms, 4×4×4 k-mesh, spin-polarised, light settings) on 4 vCPUs, summing to 20 min.", "BLYP single point, 2 runs (spin-polarised): 21 s (22 atoms, 432 k-points) and 4.8 min (44 atoms, 216 k-points) on 16 vCPUs (AMD EPYC).", "BLYP relaxation (22 atoms, 6×6×6 k-mesh, spin-polarised, 5 steps): 63 s on 16 vCPUs (Intel Xeon).", "BLYP single point with band energies, 2 runs (22 atoms, 432 k-points, spin-polarised): 24 s (bands at 12 k-points) and 38 s (bands at 47 k-points) on 16 vCPUs.", "Together these used 3.3 vCPU-hours."]}}